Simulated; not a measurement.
{"formula": "Ba2Sr3Zn7", "space_group": "P-62m", "property": "relaxed structure and formation energy", "method": {"name": "r²SCAN", "program": "dft", "known_error": "On alloys and other crystals with few anions or none in our tests, it missed measured formation enthalpies by 0.05 eV per atom and volumes by 1.5% on average. Its competing phases and elements may have used any of our builds. Put on one zero, their energies agreed within 0.13 meV per atom in nine of ten, but about one magnetic run in fifty ended in another state."}, "notes": ["A learned potential took the relaxation's first steps, and DFT finished it. No distortion of lower symmetry was looked for, except any that an order of spins or orbitals brings, so the crystal may be unstable against one.", "The hull is built from a list of measured and predicted phases of these elements, in the same method. Most of those were relaxed by a learned potential and then loosely by DFT, which in a few left the potential's cell as it was.", "The states at the Fermi level are averaged over about 0.1 eV.", "A label such as Zn1 counts that element's sites, in the structure's order.", "The formation energy is relative to bcc Ba, fcc Sr (ferromagnetic in r²SCAN, unlike the real metal; the moments lower that metal by about 8 meV per Sr atom) and hcp Zn.", "Our list of phases has no other structure of this formula, so none was compared."], "caution": "Some of these results are doubtful; see the notes after them.", "structure": {"cell": {"a": 9.767, "c": 4.43}, "sites": [["Ba", "2c", "1/3", "2/3", 0], ["Sr", "3g", 0.2521, 0, 0.5], ["Zn", "1a", 0, 0, 0], ["Zn", "3f", 0.7257, 0, 0], ["Zn", "3g", 0.6034, 0, 0.5]], "relaxed_in": "r²SCAN", "before_relaxation": {"source": "a calculated one, made by putting other elements into a structure from the Materials Project or the Crystallography Open Database and relaxing it with the learned potential PET-OMat", "space_group": "P-62m", "cell": {"a": 9.771, "c": 4.514}, "sites": [["Ba", "2c", "1/3", "2/3", 0], ["Sr", "3g", 0.2527, 0, 0.5], ["Zn", "1a", 0, 0, 0], ["Zn", "3f", 0.7295, 0, 0], ["Zn", "3g", 0.6039, 0, 0.5]]}}, "values": {"formation_energy_eV_per_atom": -0.201, "energy_above_hull_meV_per_atom": 20, "cohesive_energy_eV_per_atom": 1.85, "band_gap_eV": 0.0, "states_at_fermi_level_per_eV_per_atom": 0.69, "unenhanced_sommerfeld_coefficient_mJ_per_K2_per_mol_of_atoms": 1.62, "density_g_per_cm3": 4.52, "volume_Å3_per_atom": 30.5, "magnetic_order": "ferromagnetic", "kind_of_order_is_decided_in_this_method": false, "dimensions_of_bonding": 3, "is_polar": false, "nearest_neighbours_Å": {"Zn–Zn": 2.52, "Sr–Zn": 3.31, "Ba–Zn": 3.58}, "neighbours": {"Ba": "9 Zn (3 at 3.58 and 6 at 3.72 Å), 6 Sr at 4.33 Å and 2 Ba at 4.43 Å", "Sr": "9 Zn (2 at 3.31, 6 at 3.40 and 1 at 3.43 Å), 2 Sr at 4.26 Å and 4 Ba at 4.33 Å", "Zn1": "3 Zn at 2.68 Å and 6 Sr at 3.31 Å", "Zn2": "3 Zn (2 at 2.52 and 1 at 2.68 Å), 4 Sr at 3.40 Å and 2 Ba at 3.58 Å", "Zn3": "2 Zn at 2.52 Å (123° apart), 3 Sr (2 at 3.40 and 1 at 3.43 Å) and 4 Ba at 3.72 Å"}, "lowest_mixture_of_other_formulas": [{"formula": "SrZn2", "space_group": "Imma", "share_of_atoms": 0.75, "formation_energy_eV_per_atom": -0.246, "structure_is_from": "the Materials Project"}, {"formula": "Ba2Zn", "space_group": "I4/mmm", "share_of_atoms": 0.25, "formation_energy_eV_per_atom": -0.149, "structure_is_from": "the Materials Project"}], "energy_above_that_mixture_meV_per_atom": 20}, "notes_on_the_results": {"notes": ["The magnetic order is undecided, since no order with opposed spins was tried. DFT often gives a metal weak moments that the real one lacks, so this one's may not be real."]}, "run_times": {"relaxation_and_ground_state": ["r²SCAN single point, 5 runs (12 atoms): from 11 s (128 k-points, light settings) to 38 s (128 k-points, spin-polarised, light settings) on 4 vCPUs (AMD EPYC), summing to 2.3 min.", "r²SCAN single point (12 atoms, 275 k-points, spin-polarised): 32 s on 16 vCPUs (AMD EPYC).", "r²SCAN relaxation, 3 runs (12 atoms): from 19 s (275 k-points, 5 steps) to 56 s (275 k-points, spin-polarised, 5 steps) on 16 vCPUs (AMD EPYC), summing to 2.1 min.", "r²SCAN single point with band energies (12 atoms, 275 k-points, bands at 88 k-points, spin-polarised): 71 s on 16 vCPUs (AMD EPYC).", "Together these used 70 vCPU-minutes."]}}